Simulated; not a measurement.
{"material": "NiAl", "space_group": "Pm-3m (221)", "method": "Plane-wave PAW DFT in our DFT code, on a perfect, fully ordered crystal, which may really be disordered, or stable only at another pressure or temperature. The main method, r²SCAN, relaxed it at 0 K within its space group, and searched its primitive cell for a lower electronic or magnetic state. Its Fermi surface is in r²SCAN, PBEsol, LAK (the meta-GGA of Lebeda, Aschebrock and Kümmel) and HSE06, all from that structure and any moments, with no further search. Spin–orbit coupling is left out unless it's named. The interpolated bands were cut into sheets at a row of energies, for a thermal mean at 295 K, and Chambers's formula was summed over the electrons' semiclassical orbits on them, without magnetic breakdown. Except in any section on phonons, the scattering isn't calculated. Every state is assumed to have either the same mean free path λ or the same relaxation time, whose size then cancels from the weak-field Hall coefficient.", "definitions": "The Hall tensor R is that of E = (R B) × J, and is negative for electrons. Its mean is a third of its trace. The Hall density is 1/|eR|, from that mean, and counts the carriers only for a single round pocket. ρλ is the resistivity times an equal path, and its mean is that of the mean conductivity. The Hall mobility is the size of the mean R over the mean resistivity, so in an anisotropic metal it mixes directions. It's left out where the anisotropy is extreme, or puts it above the mobility for every choice of axes. The ballistic conductance is per area of the named plane. x lies along a, y in the plane of a and b, and z at right angles to both.", "tests": "Our tests, as shares of a Hall tensor's largest component (or of 0.5e-10 m³/C, if that is more), for assumed scattering: in the main method, finer meshes and sheets moved about 4,000 metals' tensors at 0 K by a median 0.3%, about one in 100 by over 10%, and the worst by 56%. Our own sum over the triangles stands in for the orbits where the usual sheets failed, where ρλ differs over tenfold between directions, or where the tensors at 0 and 295 K lie very far apart. In PBEsol, VASP with BoltzTraP2 repeated 131 cells of up to 8 atoms within a median 2.5% for equal paths and 5% for equal times, though a tenth were over about 20% off, and the worst 73%. The finer settings moved the mean transverse magnetoresistance at 100 T nm by a median 0.3% of itself and up to 20%, where it's over 0.001%. HSE06's k-mesh is twice as coarse as the others', and neither it nor the phonons' meshes were tested.", "lab_check": "Our Hall coefficients missed their lab check, which was fixed beforehand for equal paths. In 15 nonmagnetic compounds at room temperature, two of them silicides and none an aluminide, the main method's differed from the measured ones by a median 59%, with one sign wrong, and 5 of 14 elements' signs were wrong too. For equal times the compounds' differed by 57%, with no sign wrong. With the phonons' own scattering they differed by 39%, with no sign wrong, in the 14 that gave a value. Most of the measurements are of films or were read off figures, and three doubtful ones were left out. Other studies of three of our worst misses, which we looked for only afterwards, differ from those used by up to tenfold and lie nearer to ours, so these figures may overstate our errors up to twofold.", "series": ["Wiring metals, liners' compounds and the leading candidates: Hall coefficients", "The Al–Ni system: Hall coefficients", "Crystals in Pm-3m with 1 Al and 1 X in the primitive cell: Hall coefficients", "Crystals in Pm-3m with 1 Ni and 1 X in the primitive cell: Hall coefficients"], "with_the_phonons'_scattering": {"method": "The linearised Boltzmann equation was solved at 295 K, at each functional's own 0 K lattice and without spin–orbit coupling, with harmonic phonons and their couplings from density-functional perturbation theory. It leaves out thermal expansion, anharmonicity, defects and all other scattering. The mean free path is ρλ over the resistivity, averaged over three axes.", "by_method": {"r²SCAN": {"Hall_coefficient_1e-10_m3_C": 0.359, "resistivity_uohm_cm": 5.29, "mean_free_path_nm": 13.8, "Hall_mobility_cm2_V_s": 6.8, "cell_lengths_A": [2.864, 2.864, 2.864]}, "PBEsol": {"Hall_coefficient_1e-10_m3_C": 0.374, "resistivity_uohm_cm": 5.34, "mean_free_path_nm": 13.6, "Hall_mobility_cm2_V_s": 7.0, "cell_lengths_A": [2.862, 2.862, 2.862]}, "RPBE": {"Hall_coefficient_1e-10_m3_C": 0.341, "resistivity_uohm_cm": 5.99, "mean_free_path_nm": 12.5, "Hall_mobility_cm2_V_s": 5.7, "cell_lengths_A": [2.917, 2.917, 2.917]}}, "the_resistivity's_lab_check": "This method missed its lab check. At room temperature the main method differed from the measured phonon-limited resistivities of 10 compounds by a factor of 1.6 on average (7 too low). Studies of one compound can differ by 70%. It differed from 16 less certain values, most of which include defects' resistance, by a factor of 1.9 on average (15 too low)."}, "Hall_coefficient_at_295_K_for_assumed_scattering_1e-10_m3_C": {"r²SCAN": {"equal_mean_free_paths": 0.6, "equal_relaxation_times": 0.414}, "PBEsol": {"equal_mean_free_paths": 0.58, "equal_relaxation_times": 0.397}, "LAK": {"equal_mean_free_paths": 0.625, "equal_relaxation_times": 0.425}, "HSE06": {"equal_mean_free_paths": 0.578, "equal_relaxation_times": 0.406}}, "its_mean_for_equal_paths": {"sign": "All 4 methods with a value have it positive, though they share that assumption.", "range_across_methods_1e-10_m3_C": 0.047, "as_percent_of_their_mean_size": 7.9}, "from_that_mean": {"r²SCAN": {"sign": "as of holes", "Hall_density_1e22_per_cm3": 10.4, "Hall_density_per_atom": 1.22, "Hall_mobility_for_each_nm_of_path_cm2_V_s": 0.824}, "PBEsol": {"sign": "as of holes", "Hall_density_1e22_per_cm3": 10.8, "Hall_density_per_atom": 1.26, "Hall_mobility_for_each_nm_of_path_cm2_V_s": 0.8}, "LAK": {"sign": "as of holes", "Hall_density_1e22_per_cm3": 9.99, "Hall_density_per_atom": 1.17, "Hall_mobility_for_each_nm_of_path_cm2_V_s": 0.856}, "HSE06": {"sign": "as of holes", "Hall_density_1e22_per_cm3": 10.8, "Hall_density_per_atom": 1.27, "Hall_mobility_for_each_nm_of_path_cm2_V_s": 0.796}}, "by_band_in_r²SCAN_for_equal_paths": {"about": "The bands near the Fermi level, upwards in energy, but for those with next to no part. Two that a screw axis sticks together on a face of the zone count as one.", "bands": [{"percent_of_the_conductivity": 9.5, "part_of_the_mean_Hall_coefficient_1e-10_m3_C": 0.272}, {"percent_of_the_conductivity": 90.5, "part_of_the_mean_Hall_coefficient_1e-10_m3_C": 0.328}]}, "magnetoresistance": {"about": "The rise of the resistivity in a field, in % and to no finer than 0.001, for equal paths. It depends only on the field times the path. A mean is over fields and currents along x, y and z. These values have no lab check.", "transverse_mean": {"r²SCAN": {"100 T nm": 0.45, "1000 T nm": 12.0}, "PBEsol": {"100 T nm": 0.45, "1000 T nm": 12.0}, "LAK": {"100 T nm": 0.5, "1000 T nm": 12.0}, "HSE06": {"100 T nm": 0.45, "1000 T nm": 12.0}}, "longitudinal_mean": {"r²SCAN": {"100 T nm": 0.11, "1000 T nm": 4.8}, "PBEsol": {"100 T nm": 0.11, "1000 T nm": 4.8}, "LAK": {"100 T nm": 0.11, "1000 T nm": 4.8}, "HSE06": {"100 T nm": 0.11, "1000 T nm": 5.0}}}, "Fermi_surface": {"r²SCAN": {"rho_lambda_1e-16_ohm_m2": 7.28, "mean_speed_1e5_m_s": 7.9, "ballistic_conductance_1e15_S_m2": {"(001)": 0.984, "(110)": 1.03, "(111)": 1.08}}, "PBEsol": {"rho_lambda_1e-16_ohm_m2": 7.25, "mean_speed_1e5_m_s": 7.72, "ballistic_conductance_1e15_S_m2": {"(001)": 0.992, "(110)": 1.03, "(111)": 1.08}}, "LAK": {"rho_lambda_1e-16_ohm_m2": 7.3, "mean_speed_1e5_m_s": 7.58, "ballistic_conductance_1e15_S_m2": {"(001)": 0.979, "(110)": 1.03, "(111)": 1.08}}, "HSE06": {"rho_lambda_1e-16_ohm_m2": 7.26, "mean_speed_1e5_m_s": 10.5, "ballistic_conductance_1e15_S_m2": {"(001)": 0.993, "(110)": 1.03, "(111)": 1.08}}}, "at_0_K": {"Hall_coefficient_1e-10_m3_C": {"r²SCAN": {"equal_mean_free_paths": 0.599, "equal_relaxation_times": 0.413}}, "largest_change_of_a_component_with_finer_meshes_and_sheets_in_r²SCAN": {"equal_mean_free_paths": {"1e-10_m3_C": 0.001, "percent_of_the_largest_component": 0.1}, "equal_relaxation_times": {"1e-10_m3_C": 0.001, "percent_of_the_largest_component": 0.1}}}, "second_code": {"method": "VASP 6.6.1's PBEsol bands on the same structure, interpolated by BoltzTraP2 and summed at 295 K by our own code. That interpolation converges slowly where bands cross, so its values on a coarser mesh are given too.", "Hall_coefficient_1e-10_m3_C_from_5984_distinct_k_points": {"equal_mean_free_paths": 0.577, "equal_relaxation_times": 0.429}, "Hall_coefficient_1e-10_m3_C_from_2600_distinct_k_points": {"equal_mean_free_paths": 0.576, "equal_relaxation_times": 0.457}, "largest_difference_from_dft's_PBEsol_as_percent_of_its_largest_component": {"equal_mean_free_paths": 0.5, "equal_relaxation_times": 8.3}}, "copper_calculated_likewise": {"Hall_coefficient_at_295_K_1e-10_m3_C": {"with_the_phonons'_scattering": {"r²SCAN": -0.399, "PBEsol": -0.389, "RPBE": -0.477}, "equal_mean_free_paths": {"r²SCAN": -0.357, "PBEsol": -0.358, "LAK": -0.35, "HSE06": -0.375}, "equal_relaxation_times": {"r²SCAN": -0.452, "PBEsol": -0.453, "LAK": -0.444, "HSE06": -0.472}}, "transverse_magnetoresistance_at_100_T_nm_percent": {"r²SCAN": 0.027, "PBEsol": 0.027, "LAK": 0.027, "HSE06": 0.028}}, "structure_in_r²SCAN": {"conventional_cell": {"lengths_A": [2.8638, 2.8638, 2.8638], "angles_deg": [90.0, 90.0, 90.0]}, "primitive_vectors_A": [[2.8638, 0.0, 0.0], [0.0, 2.8638, 0.0], [0.0, 0.0, 2.8638]], "fractional_sites": [["Ni", 0.0, 0.0, 0.0], ["Al", 0.5, 0.5, 0.5]]}, "run_times": ["r²SCAN relaxation of the crystal, with a search for lower electronic states, in our DFT code (2 atoms): 15 s on 16 vCPUs (AMD EPYC).", "r²SCAN Fermi sheets at 295 K, with their orbits in a magnetic field, in our DFT code (2 atoms): 61 s on 16 vCPUs (Intel Xeon).", "r²SCAN Fermi sheets at 0 K, with their orbits in a magnetic field, in our DFT code, 2 runs (2 atoms): 18 to 29 s each on 16 vCPUs (AMD EPYC, Intel Xeon).", "PBEsol Fermi sheets at 295 K, with their orbits in a magnetic field, in our DFT code (2 atoms): 28 s on 16 vCPUs (AMD EPYC).", "LAK Fermi sheets at 295 K, with their orbits in a magnetic field, in our DFT code (2 atoms): 69 s on 16 vCPUs (Intel Xeon).", "HSE06 Fermi sheets at 295 K, with their orbits in a magnetic field, in our DFT code (2 atoms): 55 s on 16 vCPUs (Intel Xeon).", "r²SCAN phonons and their Hall coefficient, in our DFT code (2 atoms): 241 s on 32 vCPUs (Intel Xeon).", "PBEsol relaxation of the crystal, with a search for lower electronic states, in our DFT code (2 atoms): 10 s on 32 vCPUs (AMD EPYC).", "PBEsol phonons and their Hall coefficient, in our DFT code (2 atoms): 432 s on 32 vCPUs (Intel Xeon).", "RPBE relaxation of the crystal, with a search for lower electronic states, in our DFT code (2 atoms): 13 s on 32 vCPUs (AMD EPYC).", "RPBE phonons and their Hall coefficient, in our DFT code (2 atoms): 228 s on 32 vCPUs (Intel Xeon)."]}